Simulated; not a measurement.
{"film": "amorphous In–Hf oxide (In:Hf = 5:1)", "defect": "an oxygen vacancy", "series": "Oxygen vacancies in amorphous In–Hf oxide (In:Hf = 5:1), from site to site", "method": "Plane-wave PAW DFT in our DFT code, at the one k-point (¼, ¼, ¼) and at the film's own fixed lattice. r²SCAN found the structures, with the middle of a smooth cutoff at 330 eV in the searches and then at 540 eV. HSE06, DD-PBE0 and HISS are single points at those structures, at 510 eV. DD-PBE0 has 1/ε∞ = 0.243 of exact exchange, by the film's calculated ε∞, and HISS is a double range-separated hybrid. An even number of electrons was relaxed without spin, and then tested for a lower magnetic state in r²SCAN, but in the hybrids only at saddles with a narrow gap. \"HSE06, relaxed\" is no single point, but has each structure converged again in HSE06. At each charge DFT relaxed starting structures about the site, and for a full shell that stayed there a learned potential proposed more. The lowest form at the site was taken, which needn't be the lowest in the cell. Where hops were searched, it then settled, step by step, into any lower minimum that it reaches with its electrons kept, either over less than 0.2 eV or, if that minimum is no hop away, by a way no higher than its lowest hop. Values are for the settled form unless they say otherwise. A vacancy lies at that O site of the perfect film which is left over when all O are matched to those by the least movement, so it can move while trapped electrons stay on some of the same metals. An ionised one often settles at another site, and its main level then includes that move. Annealing, which wasn't done, would let an ionised one find lower sites and the glass close up further about it, and so raise its levels. Where no other start held two electrons, some moved metals or an O by 1 to 3 Å to make room for them, and how fast such a form arises is unknown. A formation energy has the Fermi level at the conduction edge, counts O from ½O₂ and H from ½H₂ at rest, and has Kumagai and Oba's correction for a charge's images. A level (q/q′) is the Fermi level at which those charges tie. Levels are counted from the same method's conduction edge in the perfect cell, with its atoms at rest, so a negative one is in the gap and a positive one in the band. That edge is at Γ, from a 2×2×2 mesh. Electrons that spread over more than a quarter of the atoms are the band's, and give no value. Atoms' shares and charges, lengths and harmonic wavenumbers are r²SCAN's. A free energy adds the ideal gas and three modes for each atom that comes or goes, and no other change in the film's vibrations or edges. To see whether the glass itself had relaxed, each full shell's form was undone, with any missing O put back in the best of up to 25 holes. A form one hop away wasn't, and may include such a gain. It's the end of one of the lowest few hops, and others may end lower. A metal counts as bonded to O and to H within 2.65 and 2.45 Å for In and 2.75 and 2.45 Å for Hf. A bond to O is broken or made if it passes that by 0.15 Å on both sides. Coordinates are in Å from the O, the vacant site, the H or the middle of two H.", "film's_making": "The film is modelled by 6 cubic and periodic cells of 155 atoms, with no surface and no hydrogen of their own. They're fully oxidised (In at +3, Hf at +4), so no cation dopes them, and they have no carriers. A learned potential cooled each from a melt, at 30 K/ps from 1,900 to 700 K, at no pressure. Its cations began mixed at random, and cells so small can't show whether they would separate. 5 more of this film's cells were dropped for beginning to crystallise. r²SCAN relaxed the cells to zero pressure, though a cube keeps a shear stress, mostly of 1 to 2 GPa, and aged them: it put a vacancy (neutral, and +2) or a proton at each O, or a hydride beside each metal atom, relaxed, undid that and relaxed again, and kept forms that were over 0.04 eV lower with no O–O or metal–metal bond. A wider search can still find lower ones. A sputtered or ALD film isn't made so, and its structure may differ.", "known_errors": "A random sample of defects was repeated, across some tens of amorphous oxides of In or Sn with various other cations. At the same structures, 34 r²SCAN levels differed in VASP by 0.03 eV, and 70 formation energies by 0.05 (root mean squares; 2 and 4% of the gap). From each method's conduction edge, 136 levels lay on average 0.53 eV higher in r²SCAN than in the RPA with G₀W₀'s edge, and 0.38 higher in HSE06 (20 and 14% of G₀W₀'s gap). DD-PBE0's and HISS's differed from the RPA's by 2 and 4% of it (root mean squares), though their gaps are 19 and 23% wider. None of those was a one-electron level, or that of a hydroxyl's own search. The following tests are of the same methods in amorphous In–Ga–Zn oxides, and not in this film. At 34 sites r²SCAN's search was repeated with twice the effort and another seed. Of their 60 forms, 49 kept their energy within 0.05 eV. Seven came out lower, by up to 0.4 eV (about 30% of r²SCAN's gap), and four higher, by up to 0.75. Forms in five compositions were relaxed again in cells eight times as large, in r²SCAN at the lower cutoff and with no new search. Some bare vacancies then gave their electrons to the band, and fell by 0.4 to 1.5 eV (30% of r²SCAN's gap or more), so the small cell can hold forms that a film wouldn't. They were all three neutral ones whose filled level lay within 0.3 eV of the conduction edge, three of 13 from there to 0.7, and seven of nine at +1 within 0.6, but none of 13 deeper forms. With electrons kept at the defect, 39 levels moved by 0.05 eV (root mean square; 4% of that gap), and 81 formation energies by 0.06, but 20 others, in which more than five atoms move over 0.5 Å, by 0.18 (15%). Where the ionised vacancy barely stays at its site, how far it settles depends on the search. ", "lab_check": "Nothing that this method gives for defects in this film has been checked against measurements. Against six measured amorphous oxides with Sn or Mg, HSE06's gaps were on average 31% too narrow, and HISS's and DD-PBE0's 12 and 15% off (root mean squares). What follows is of the same method in oxides of In, Ga and Zn alone. We found no measured thermodynamic level or formation energy of this defect in an amorphous film, so those and their trends with composition are unchecked. In crystalline ZnO, each method makes the vacancy deep, with no stable +1 charge, as is observed. Its filled level's depth there was 32% (1.0 eV) less than its absorption peak's energy in HSE06, which misses our bar of 0.8 eV, and 9 to 11% less in DD-PBE0 and HISS. With no bar set, 53 neutral vacancies' filled levels in amorphous InGaZnO₄ were compared with the mean optical depths of states in two sorts of transistor, which were put down to vacancies only by comparison with DFT. On average HSE06's were 17 and 31% too shallow, DD-PBE0's 36 and 13% too deep, and HISS's within 15%. HSE06's gap of amorphous InGaZnO₄ is 21% under measured ones, and DD-PBE0's and HISS's are 8 to 9% over.", "cell": {"atoms": "In50 Hf10 O95", "side_Å": 12.53, "film's_density_g/cm³": 7.47}, "site": "cell 6, site 75 (In2Hf), an O that was chosen at random, apart from its cell's others", "that_O_in_the_perfect_film": {"its_metals_(and_how_many_O_each_has)": "In at 2.11 Å (6 O), Hf at 2.13 Å (7 O), In at 2.16 Å (6 O)", "Bader_charge_e": -1.34, "electron's_potential_energy_over_the_mean_at_O_eV": 0.01, "atoms_within_3.5_Å_xyz": "O 0.00 0.00 0.00; In -1.64 -1.27 0.40; Hf -0.08 0.13 -2.12; In 2.12 -0.28 0.29; O 1.96 -0.29 -1.85; In -1.55 1.58 1.62; O -2.08 -0.81 -1.64; O -1.64 -0.68 2.41; O 0.01 2.85 1.00; O -3.10 0.63 0.53; O 0.69 2.13 -2.36; O 2.08 -2.49 0.25; O 2.78 1.82 0.32; O -0.16 -2.21 -2.55; O -0.70 -3.32 0.36; O -1.88 1.55 -2.46"}, "cell's_gap_eV": {"r²SCAN": 1.57, "HSE06": 2.51, "DD-PBE0": 3.14, "HISS": 3.43, "HSE06, relaxed": 2.55}, "calculated_static_permittivity_in_the_correction": 18.2, "charges": [{"charge": "+2", "starting_structures": "23, of which 23 went to another place or bonding", "has_settled_at_another_O_site": {"its_metals_(and_how_many_O_each_has)": "Hf at 2.04 Å (6 O), In at 2.07 Å (5 O), In at 2.10 Å (6 O)", "Bader_charge_e": -1.29, "electron's_potential_energy_over_the_mean_at_O_eV": 0.29}, "from_the_chosen_site_Å": 3.03, "film's_change": {"furthest_move": "O by 2.87 Å", "move_over_0.5_Å": "3 O", "bonds_broken": "3 In–O and 1 Hf–O", "bonds_made": "3 In–O and 1 Hf–O"}, "atoms_within_3.5_Å_xyz": "O -1.53 0.39 -0.79; O 0.09 -0.86 1.74; In -1.54 -1.26 0.54; In 1.90 0.14 0.90; O 0.86 1.98 0.57; Hf -0.78 2.14 -0.48; O 2.56 -0.97 -0.69; O -0.07 -2.70 -0.94; O -0.20 2.12 -2.40; O -2.16 2.28 1.21; O 0.64 -0.69 -3.29", "formation_energy_eV": {"r²SCAN": 2.3, "HSE06": 2.34, "DD-PBE0": 2.93, "HISS": 3.38, "HSE06, relaxed": 2.42}, "of_which_the_images'_correction_in_r²SCAN_eV": 0.28, "a_lower_form_one_hop_away": {"hop": "the vacancy moves", "barrier_in_r²SCAN_eV": 0.37, "formation_energy_eV": {"r²SCAN": 1.87, "HSE06": 1.97, "DD-PBE0": 2.54, "HISS": 3.03, "HSE06, relaxed": 2.04}}}, {"charge": "+1", "starting_structures": "2, of which 1 gave electrons to the conduction band", "trapped_electrons": {"of_the_highest_filled_level": "In with 5 O has 19% (and gains 0.39 e), In with 5 O has 13% (and gains 0.22 e), Hf with 6 O has 6% (and gains 0.11 e)", "closest_of_those_metals": "In–Hf at 3.36 Å, against 3.28 in the perfect film"}, "film's_change": {"furthest_move": "Hf by 0.16 Å"}, "trapped_electrons'_Kohn–Sham_level_eV": {"r²SCAN": -0.53, "HSE06": -0.94, "DD-PBE0": -1.55, "HISS": -1.42, "HSE06, relaxed": -0.94}, "formation_energy_eV": {"r²SCAN": 4.57, "HSE06": 4.51, "DD-PBE0": 4.82, "HISS": 5.31, "HSE06, relaxed": 4.55}, "of_which_the_images'_correction_in_r²SCAN_eV": 0.1}, {"charge": "0", "starting_structures": "34, of which 9 gave electrons to the conduction band", "trapped_electrons": {"of_the_highest_filled_level": "In with 4 O has 22% (and gains 0.69 e), In with 5 O has 15% (and gains 0.50 e)", "closest_of_those_metals": "In–In at 3.17 Å, against 3.89 in the perfect film"}, "film's_change": {"furthest_move": "In by 0.48 Å", "bonds_broken": "1 In–O"}, "atoms_within_3.5_Å_xyz": "In 1.66 -0.29 0.46; In -1.37 -1.22 0.49; Hf -0.08 0.09 -2.25; O 1.87 -0.33 -1.76; O -1.95 -0.78 -1.54; In -1.66 1.68 1.71; O -0.03 2.79 0.93; O -1.68 -0.59 2.48; O 0.65 2.10 -2.32; O 2.69 1.73 0.34; O -3.12 0.68 0.56; O 2.10 -2.52 0.26; O -0.14 -2.21 -2.58; O -0.65 -3.35 0.36; O -1.91 1.53 -2.49", "trapped_electrons'_Kohn–Sham_level_eV": {"r²SCAN": -0.98, "HSE06": -1.51, "DD-PBE0": -2.13, "HISS": -2.06, "HSE06, relaxed": -1.52}, "formation_energy_eV": {"r²SCAN": 4.28, "HSE06": 4.05, "DD-PBE0": 4.06, "HISS": 4.56, "HSE06, relaxed": 4.05}, "a_lower_form_one_hop_away": {"hop": "the vacancy moves", "barrier_in_r²SCAN_eV": 2.02, "formation_energy_eV": {"r²SCAN": 3.93, "HSE06": 3.64, "DD-PBE0": 3.65, "HISS": 4.11, "HSE06, relaxed": 3.62}}}], "level_(+2/0)_from_the_conduction_edge_eV": {"r²SCAN": 0.99, "HSE06": 0.85, "DD-PBE0": 0.56, "HISS": 0.59, "HSE06, relaxed": 0.82}, "that_level_with_the_lower_forms_one_hop_away_eV": {"r²SCAN": 1.03, "HSE06": 0.84, "DD-PBE0": 0.55, "HISS": 0.54, "HSE06, relaxed": 0.79}, "stable_charge_at_the_conduction_edge,_before_any_hop": {"r²SCAN": "+2", "HSE06": "+2", "DD-PBE0": "+2", "HISS": "+2", "HSE06, relaxed": "+2"}, "those_methods_agree_on_it": true, "levels_with_every_charge_at_the_chosen_site_eV": {"(+1/0)": {"r²SCAN": -0.29, "HSE06": -0.46, "DD-PBE0": -0.76, "HISS": -0.75, "HSE06, relaxed": -0.5}}, "notes": ["At charge +1, in r²SCAN, the highest filled level lies over the conduction edge or within 0.6 eV of it, so in a larger cell the band may take its electrons."], "note_on_the_runs": "A run of rough relaxations has up to four, with the time of all and the steps of the longest.", "run_times": ["rough r²SCAN relaxations of a search, in our DFT code, 21 runs (154 to 155 atoms): 72 to 741 s each on 4 vCPUs (AMD EPYC, Intel Xeon).", "relaxations with a learned potential, and not DFT (154 atoms): 7 s on one shared H100.", "r²SCAN relaxation and single point, in our DFT code, 4 runs (154 to 155 atoms): 308 to 1,417 s each on 8 vCPUs (Intel Xeon).", "single points in HSE06, DD-PBE0, HISS, with the search for lower states, in our DFT code, 4 runs (154 to 155 atoms): 49 to 102 s each on one H100.", "HSE06 relaxation and single point, in our DFT code, 4 runs (154 to 155 atoms): 31 to 86 s each on one H100.", "the molecule O₂ in each method, in our DFT code (2 atoms): 53 s on one H200.", "r²SCAN force constants by finite differences, in our DFT code (155 atoms): 234 s on 8 vCPUs (AMD EPYC).", "single points in r²SCAN, HSE06, DD-PBE0, HISS, with the search for lower states, in our DFT code (155 atoms): 130 s on one H100.", "single points in HSE06, with the search for lower states, in our DFT code (155 atoms): 38 s on one H100."]}